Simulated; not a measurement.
{"formula": "SrCo2Si", "space_group": "P6_3/mmc", "property": "optical response and colour of a metal", "method": {"name": "r²SCAN", "program": "dft", "known_error": "In our tests on 21 metals, its reflectance near 633 nm missed the measured one by 4 percentage points in the median, but by 19 to 28 in copper, TiN and AuAl₂, and in an earlier test by 38 in VN."}, "notes": ["The spectrum is that of independent particles, without local fields or spin–orbit coupling. The free electrons' damping isn't calculated, but taken as 0.1 eV. The transitions between bands are smeared by 0.1 eV, and their lifetimes, which would smooth peaks and dips, are left out.", "A reflectance is a flat surface's at normal incidence, and the colour is that of its mirror reflection in daylight. They and ε are means over polarisations. The film is free-standing and has that mean ε, and the sunlight is AM1.5G. The sphere is far smaller than the wavelength, and a value for a range is a mean over photon energy. The dip is the lowest clear local minimum from 390 to 750 nm, and its place is only rough.", "These are the figures of the magnetic order that is given, and can change much with that order. The plasma energy and colour can be far off if the moments are false.", "The lowest plasmon is taken as the first energy at which ε₁ rises through zero with an ε₂ under 2, or under 5 if that zero is sharp. The strongest peak of energy loss can lie far higher. Over 8 eV ε₁ often grazes zero, so the plasmon can be many eV wide, and another zero could have counted. Its energy hasn't been tested against measurement.", "The remaining notes are on the crystal's structure and ground state.", "r²SCAN puts the magnetic metals Cr, Fe and Co too low in energy beside many of their compounds, so one that has been made can seem unstable, most of all where that element is among its competing phases.", "r²SCAN can give a metal moments that are too large, or that the real one lacks, and can choose the wrong order."], "values": {"unscreened_plasma_energy_of_free_electrons_eV": 4.02, "least_unscreened_plasma_energy_over_polarisations_eV": 0.17, "polarisation_of_plasmon_and_onset": "across c", "lowest_plasmon_eV": 12.72, "interband_onset_eV": null, "reflectance_percent": {"450 nm": 50, "550 nm": 47, "633 nm": 47, "650 nm": 51}, "permittivity_at_633_nm": {"ε1": 0.51, "ε2": 12}, "dip_in_reflectance": {"wavelength_nm": 600, "reflectance_percent": 41}, "interband_ε2": {"0.5 eV": 8.1, "0.75 eV": 9.4, "1 eV": 13, "1.25 eV": 11, "1.5 eV": 13, "2 eV": 11, "3 eV": 8.1, "5 eV": 4.7}, "colour_CIELAB": {"L*": 74, "a*": -2, "b*": -4, "C*": 4}, "sunlight_absorbed_by_an_opaque_piece_percent": 50, "daylight_through_a_10_nm_film_percent": 31, "width_of_hyperbolic_range_eV": 0.45, "absorption_of_a_small_sphere_in_water_um2_per_um3": {"400 to 700 nm": 20, "700 to 1350 nm": 6.2}, "mean_interband_ε2_from_800_to_2500_nm": 11}, "structure": {"cell": {"a": 4.072, "c": 10.823}, "sites": [["Sr", "2c", "1/3", "2/3", 0.25], ["Co", "4f", "1/3", "2/3", 0.5177], ["Si", "2a", 0, 0, 0]], "relaxed_in": "r²SCAN", "starting_structure": "a calculated one from the Alexandria database"}, "ground_state": {"method": "r²SCAN", "program": "dft", "energy_above_hull_meV_per_atom": 32, "magnetic_order": "antiferromagnetic"}, "notes_on_the_results": {"notes": ["The free electrons' plasma energy is 4.02 eV (4.9 across c and 0.2 along c). The plasmon is given for light polarised across c, where the crystal conducts best. That polarisation's ε₁ first rises through zero at 1.37 eV, but with an ε₂ of 12 that is too damped to count as a plasmon. The lowest zero that is sharp, or has little loss, is the plasmon at 12.72 eV.", "Up to 8 eV, the mean ε₂ of the transitions between bands has local peaks of 13 at 1.0 eV, 20 at 1.7 eV and 15 at 2.3 eV. For light polarised across c, the ε₂ of the transitions between bands is already over 1 at 0.3 eV, the lowest energy that is looked at, so no onset is given. A clear window, in which it stays under 1 just above the plasmon, is looked for only where the plasmon lies under 5 eV.", "At 633 nm, by axis, ε is −3.2 + 11i across c and 8.0 + 12i along c. Depending on the polarisation, it reflects 51% across c and 40% along c, a contrast of 11 points.", "Between 0.5 and 5 eV, a small sphere of it in water absorbs with its most prominent peak at 2.00 eV, where its cross-section for each volume is 16 μm² per μm³ and ε is −1.2 + 10i for the polarisation that absorbs most. By 5 eV that cross-section has risen further, to 62. The sphere's plasmon needs ε₁ near −3.5 and a small ε₂.", "From 0.3 eV, the lowest energy that is looked at, to 0.75 eV the crystal is hyperbolic: ε₁ is negative for one polarisation and positive for another, and in both larger in size than ε₂. The loss matters least at 0.37 eV, where ε is −140 + 50i across c and 16 + 0.13i along c. Its upper end is set by the negative ε₁, and just beyond it ε is −18 + 18i across c."]}, "run_times": {"this_property": ["r²SCAN single point with independent-particle optics (8 atoms, 720 k-points, 125 bands, k·p interpolation between the k-points, spin-polarised): 67 s on 16 vCPUs (AMD EPYC)."]}}